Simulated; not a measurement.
{"formula": "ZrRh3Ge2", "space_group": "P6_3/mmc", "property": "plasma frequency and Fermi velocity", "method": {"name": "r²SCAN", "program": "The DFT code and BoltzTraP2 26.3.1", "known_error": "In our tests on 28 metals, its plasma frequencies missed the measured ones by 13% in the median and were mostly too high, most of all in the magnets Fe and FeSn, at 1.7 and 2.6 times the measured."}, "notes": ["BoltzTraP2 interpolated the bands from 260 irreducible k-points. The sums over the Fermi surface are at 300 K, without spin–orbit coupling. The plasma frequency is Drude's, unscreened. All electrons are taken to have one mean free path λ, which isn't calculated. Correlations that make electrons heavier are left out."], "structure": {"cell": {"a": 4.252, "c": 11.72}, "sites": [["Zr", "2b", 0, 0, 0.25], ["Rh", "2a", 0, 0, 0], ["Rh", "4f", "1/3", "2/3", 0.1256], ["Ge", "4f", "1/3", "2/3", 0.5921]], "relaxed_in": "r²SCAN", "starting_structure": "a calculated one from the Alexandria database"}, "values": {"plasma_frequency_eV": 3.72, "rms_fermi_velocity_1e5_m_per_s": 5.29, "resistivity_times_mean_free_path_1e-16_ohm_m2": 19.9, "lowest_plasma_frequency_eV": 2.15, "highest_plasma_frequency_eV": 4.29, "resistivity_times_mean_free_path_along_best_axis_1e-16_ohm_m2": 15.3, "resistivity_times_mean_free_path_along_worst_axis_1e-16_ohm_m2": 50.0}, "ground_state": {"method": "r²SCAN", "program": "dft", "energy_above_hull_meV_per_atom": 0, "magnetic_order": "none"}, "notes_on_the_results": {"notes": ["The plasma frequency is 4.29 eV in the ab plane and 2.15 along c, with a root mean square of 3.72. On their own k-mesh, these sums have 0.29 states per eV and atom at the Fermi level.", "The resistivity times λ is 15.3 × 10⁻¹⁶ Ω m² in the ab plane and 50.0 along c, with a harmonic mean of 19.9."]}, "run_times": {"this_property": ["r²SCAN single point with band energies, 5 runs (12 atoms, 324 k-points): from 18 s (bands at 48 k-points) to 54 s (bands at 260 k-points) on 4 vCPUs, summing to 2.9 min.", "BoltzTraP2, band interpolation and Boltzmann transport, 3 runs (12 atoms, 9 bands): from 7 s (120 irreducible k-points) to 9 s (260 irreducible k-points) on 4 vCPUs (AMD EPYC), summing to 25 s.", "Together these used 13 vCPU-minutes."]}}